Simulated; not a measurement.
{"formula": "NaSnO(AsO4)", "space_group": "C2/c", "property": "refractive index and optical absorption", "method": {"name": "r²SCAN by independent particles, moved to HSE06's gap, without excitons, local fields, phonons or spin–orbit coupling", "program": "dft", "known_error": "In our tests on 54 crystals with direct gaps over 1.2 eV, it missed the refractive index measured below the gap by 3% on average, while Abbe numbers were about a quarter too high, and absorption near the edge was often only half the measured."}, "notes": ["The remaining notes are on the crystal's structure and ground state.", "The gap in r²SCAN is typically 20 to 30% too narrow, by our tests."], "values": {"refractive_index_at_long_wavelengths": 1.76, "electronic_permittivity": 3.09, "refractive_index_at_589_nm": 1.78, "refractive_index_at_589_nm_by_polarisation": {"nearly perpendicular to the bc plane": 1.76, "along b": 1.79, "at 10° from c": 1.81}, "birefringence_at_long_wavelengths": 0.044, "birefringence_at_589_nm": 0.046, "abbe_number": 42, "onset_of_direct_absorption_at_1_per_μm_eV": 4.61, "onset_above_band_gap_eV": 0.44, "onset_of_direct_absorption_at_10_per_μm_eV": 5.61, "direct_absorption_at_589_nm_per_μm": 0, "efficiency_of_an_ideal_solar_cell_0.5_μm_thick_by_direct_absorption_percent": 0.0}, "structure": {"cell": {"a": 6.866, "b": 8.992, "c": 7.237, "beta": 114.1}, "sites": [["Na", "4e", 0, 0.3303, 0.25], ["Sn", "4a", 0, 0, 0], ["As", "4e", 0, 0.6803, 0.25], ["O", "4e", 0, 0.0814, 0.25], ["O", "8f", 0.11, 0.2128, 0.6251], ["O", "8f", 0.1796, 0.4344, 0.9197]], "relaxed_in": "r²SCAN", "starting_structure": "a calculated one from the Alexandria database"}, "ground_state": {"method": "r²SCAN", "program": "dft", "energy_above_hull_meV_per_atom": 0, "magnetic_order": "none"}, "notes_on_the_results": {"notes": ["Every transition is moved up by 1.15 eV, which makes the least direct gap 4.17 eV, as in HSE06. That is also its band gap.", "The transition across r²SCAN's least direct gap, at Γ, is forbidden or nearly so: its Kane energy 2|p|²/m is under 0.01 eV. The first transition at that point whose mean Kane energy is 1 eV or more lies 0.39 eV higher.", "Direct absorption that is under 1 per μm, but can still matter in a thick piece, begins at the least direct gap of 4.17 eV.", "Some polarisation reaches 1 per μm at 4.57 eV, and at 5.26 eV all of them do, a spread of 0.69 eV. The first polarisation lies at 36° from a and the last at 8° from c, 87° apart.", "Up to 11 eV, the mean ε₂, smoothed by 0.1 eV, has a peak of 2.2 at 8.2 eV.", "The onsets share the error of HSE06's gap. In our tests on crystals other than halides to which it gave 4 to 6 eV, HSE06 missed 14 measured band gaps by 0.4 eV on average, nearly always too narrow, and 28 edges of absorption by as much, either way."]}, "run_times": {"this_property": ["HSE06 single point with band energies (16 atoms, 30 k-points, bands at 6 k-points): 19 s on 16 vCPUs (Intel Xeon).", "r²SCAN single point with independent-particle optics (16 atoms, 100 k-points, 114 bands, k·p interpolation between the k-points): 82 s on 4 vCPUs (Intel Xeon).", "r²SCAN single point with independent-particle optics (16 atoms, 100 k-points, 1 k-point for the optics, 25 empty bands): 29 s on 4 vCPUs (Intel Xeon).", "Together these used 12 vCPU-minutes."]}}